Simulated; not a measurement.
{"formula": "CsRuIrAs2", "space_group": "I-4m2", "property": "band gap", "method": {"name": "HSE06, without phonons or spin–orbit coupling, but for the values that name the coupling", "program": "dft", "known_error": "In our tests HSE06 closed several narrow gaps, of up to 0.3 eV, and an optical one of 0.75 eV. A zero can also be false where the real crystal has a lower symmetry."}, "structure": {"cell": {"a": 4.065, "c": 14.739}, "sites": [["Cs", "2a", 0, 0, 0], ["Ru", "2c", 0, 0.5, 0.25], ["Ir", "2d", 0, 0.5, 0.75], ["As", "4e", 0, 0, 0.3399]], "relaxed_in": "r²SCAN", "starting_structure": "a calculated one from the Open Quantum Materials Database"}, "values": {"band_gap_eV": 0.0, "band_gap_with_spin_orbit_eV": 0.0}, "ground_state": {"method": "r²SCAN", "program": "dft", "energy_above_hull_meV_per_atom": 0, "band_gap_eV": 0.0, "band_gap_with_spin_orbit_eV": 0.0, "magnetic_order": "none"}, "notes_on_the_results": {"notes": ["When HSE06 is made self-consistent with spin–orbit coupling, there is still no gap."]}, "run_times": {"this_property": ["HSE06 single point with band energies (5 atoms, 147 k-points, bands at 3 k-points): 25 s on 16 vCPUs (Intel Xeon).", "r²SCAN+SOC single point with band energies (5 atoms, 243 k-points, with a search for the band edges over many further k-points): 23 s on 16 vCPUs (Intel Xeon).", "HSE06+SOC single point with band energies (5 atoms, 147 k-points, bands at 4 k-points): 76 s on 16 vCPUs (AMD EPYC).", "Together these used 33 vCPU-minutes."]}}